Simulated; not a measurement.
{"formula": "Bi2AuNpO8", "space_group": "P-1", "property": "spin–orbit splittings at the band edges", "method": {"name": "r²SCAN with spin–orbit coupling", "program": "dft", "known_error": "In our tests on 11 semiconductors with no atom heavier than tellurium, r²SCAN's split-off energies were typically 5% under the measured ones (in Carrier and Wei, arXiv:cond-mat/0403409), while its gaps are usually too narrow, and its spin splittings have had only one test against measurement (Sakano et al., arXiv:1205.3005)."}, "notes": ["The bands, and so the gap, were made self-consistent with spin–orbit coupling, with no atom moved.", "The crystal has an inversion, which with time reversal keeps every level twofold, so no band's spins are split.", "Coordinates of k are in the reciprocal axes of the conventional cell.", "The remaining notes are on the crystal's structure and ground state.", "Where empty 5f levels set the gap, that in r²SCAN can be far narrower than a hybrid functional's, and we haven't tested it against measurement."], "values": {"r²SCAN_gap_without_the_coupling_eV": 0.8, "r²SCAN_gap_with_the_coupling_eV": 0.75, "valence_top_at": "near k = (0.33, 0.52, 0.23)", "conduction_bottom_at": "zone-boundary point k = (0, 0, 0.5)", "valence_spin_splitting_meV": 0, "valence_spin_splitting_coefficient_α_eV_Å": 0, "conduction_spin_splitting_meV": 0, "conduction_spin_splitting_coefficient_α_eV_Å": 0}, "structure": {"cell": {"a": 4.749, "b": 5.058, "c": 7.483, "alpha": 86.36, "beta": 90.44, "gamma": 85.11}, "sites": [["Bi", "2i", 0.4285, 0.4741, 0.7662], ["Au", "1a", 0, 0, 0], ["Np", "1b", 0, 0, 0.5], ["O", "2i", 0.1072, 0.2919, 0.3606], ["O", "2i", 0.1893, 0.1238, 0.7759], ["O", "2i", 0.2792, 0.6797, 0.0212], ["O", "2i", 0.3401, 0.7907, 0.4437]], "relaxed_in": "r²SCAN", "starting_structure": "a calculated one from the Alexandria database"}, "ground_state": {"method": "r²SCAN", "program": "dft", "energy_above_hull_meV_per_atom": 50, "magnetic_order": "none"}, "notes_on_the_results": {"notes": ["Without the coupling, neither edge is a threefold level that lies clear of the other bands, so no split-off energy is given."]}, "run_times": {"this_property": ["r²SCAN+SOC single point with band energies (12 atoms, 90 k-points, with a search for the band edges over many further k-points): 2.6 min on 16 vCPUs (AMD EPYC)."]}}